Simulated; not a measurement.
{"formula": "Al6C3N2", "space_group": "R-3m", "property": "point defect", "of": {"defect": "C vacancy", "site": ["C", "6c", 0, 0, 0.1349]}, "method": {"name": "HSE06 supercell at one k-point, with the atoms held where r²SCAN left them after a search in PBEsol, and corrected for its size", "program": "VASP 6.6.1, with our DFT code for the band gap and the permittivities, and pydefect 0.10.1 for the correction", "known_error": "Seven anion vacancies' levels were 0.5 eV from measured ones on average; those tests had no host whose gap r²SCAN closes."}, "notes": ["VASP then ran HSE06 on one of the defect's structures and on the perfect cell, with the atoms held. Those are the states that were stable in r²SCAN or might become so, and the hybrid hasn't tested any other charge. The valence-band top is the perfect cell's highest level, moved by r²SCAN's step from its k-point to the true top, and the gap of 0.4 eV is HSE06's by our DFT code."], "caution": "Some of these results are doubtful; see the notes after them.", "values": {"host_band_gap_eV": 0.41, "stable_charges": null, "transition_levels": [{"charges": "+2/+1", "above_valence_band_eV": null, "below_conduction_band_eV": null}, {"charges": "+1/0", "above_valence_band_eV": null, "below_conduction_band_eV": null}]}, "structure": {"cell": {"a": 3.257, "c": 40.257}, "sites": [["Al", "6c", 0, 0, 0.0873], ["Al", "6c", 0, 0, 0.1893], ["Al", "6c", 0, 0, 0.3087], ["C", "3a", 0, 0, 0], ["C", "6c", 0, 0, 0.1349], ["N", "6c", 0, 0, 0.2636]], "relaxed_in": "r²SCAN", "starting_structure": "a measured one from the Crystallography Open Database"}, "ground_state": {"method": "r²SCAN", "program": "our DFT code", "energy_above_hull_meV_per_atom": 101, "magnetic_order": "none"}, "notes_on_the_results": {"notes": ["Charges from +4 to +2 were calculated, in a supercell of 99 atoms whose images lie 9.8 Å apart. There, at one mean-value k-point, away from Γ, VASP relaxed six defect structures with PBEsol, and then, with r²SCAN, the best at each charge that the defect held. A relaxation stops, often at its first step in the second functional, once it is predicted to gain under 4 meV more in the first or 8 meV in the second, and that gain is counted. One that runs out of steps may have up to 50 meV left. The size correction (after Kumagai and Oba) uses a static permittivity of 12.2 to 13.2 by axis, from our DFT code's perturbation theory with r²SCAN. That functional gives this crystal next to no gap, so the permittivity is a rough one, from a coarse k-mesh that avoids the points of high symmetry, and with the response to a field in HSE06. Of two sites it is on the one that is lowest at a charge of +4, by 3.04 eV in PBEsol. Its other charges were started only there, and on another site its levels may differ.", "As the Fermi level rises through the gap, the defect's charge seems to go from +2 to +1, then 0. (+2/+1) isn't settled: at a charge of +1, not every starting structure settled in the search for a distortion that traps its electron. (+1/0) isn't settled: at a charge of +1, not every starting structure settled in the search for a distortion that traps its electron. It isn't known whether the defect can turn negative.", "Counting from the valence-band top, the study from r²SCAN's energies, in the same gap, has (+2/+1) not settled; (+1/0) not settled. Not all of that study's levels are settled.", "At a charge of +2, its 5 nearest Al (at first 1.92 to 2.19 Å away) move by up to 0.4 Å outwards.", "In r²SCAN the crystal's bands meet or nearly do, so its step to the valence-band top is rough.", "The remaining notes are on the crystal's structure and ground state.", "The ground state's bands, in r²SCAN, touch or overlap only slightly, and that functional can close a real gap."]}, "run_times": {"this_property": ["Our DFT code, r²SCAN single point (11 atoms, 100 k-points): 5 s on 4 vCPUs (AMD EPYC).", "Our DFT code, HSE06 single point (11 atoms, 128 k-points): 14 s on 16 vCPUs (AMD EPYC).", "Our DFT code, r²SCAN single point with band energies (11 atoms, 196 k-points, bands at 4 k-points): 6 s on 4 vCPUs (AMD EPYC).", "Our DFT code, r²SCAN DFPT permittivity and Born charges with their ground state (11 atoms, 100 k-points): 41 s on 16 vCPUs (AMD EPYC).", "Our DFT code, HSE06 DFPT permittivity and Born charges with their ground state (11 atoms, 100 k-points): 31 min on 16 vCPUs (AMD EPYC).", "Our DFT code, r²SCAN DFPT Γ-point phonons with their ground state (11 atoms, 100 k-points): 2.1 min on 16 vCPUs (AMD EPYC).", "pydefect, finite-size charge corrections, 8 runs: 2 to 4 s each on 4 vCPUs (AMD EPYC), summing to 23 s.", "Its runs, timed or not, include those on the perfect crystal, and the semilocal search for the defect's structures."]}}